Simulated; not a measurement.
{"formula": "CdSnGeAsP", "space_group": "P1", "property": "Seebeck coefficient against doping and temperature", "of": {"carriers": "holes"}, "method": {"name": "Boltzmann equation at a constant relaxation time, on HSE06's bands with spin–orbit coupling, as our own script fitted them to its levels and r²SCAN's", "program": "The DFT code and BoltzTraP2 26.3.1", "known_error": "In our tests on five undoped semimetals at 300 K, it had the wrong sign in two, and missed the measured coefficients by 8 to 79 μV/K, while it gave another, Fe₂VAl, a false gap of about 1 eV. In later tests with the DFT code on ScAs and WSi₂, whose bands overlap by over 1 eV, it had the right signs, and missed their small coefficients by up to 7 μV/K. Our only test on a doped crystal whose bands overlap by over 0.1 eV in r²SCAN was Cu₃SbSe₄, which is really a semiconductor, and there it missed measured coefficients by up to 370 μV/K."}, "notes": ["BoltzTraP2 interpolated the bands from 717 k-points that symmetry leaves distinct, and misses further points near the edges by about 1 meV.", "The undoped values hang on the gap, and the coefficient above all on the assumption that electrons and holes have the same relaxation time.", "Each mass is that of one parabolic band with as many holes and the same conductivity or Seebeck coefficient. Those are of the holes alone, and count the undoped crystal's own among them.", "The values without an axis are for grains of all orientations side by side. In so low a symmetry the axes are the conductivity's principal ones, which are found anew at each doping and temperature.", "While one sign of carrier conducts, the coefficient depends on how the relaxation time changes with energy, and not on its length. The second set of values has scattering in proportion to the density of states, which in doped crystals missed measurements by more, nearly always falling short, and sometimes had the wrong sign.", "Doping only moves the Fermi level in the static crystal's bands, which is crude at 10²¹ per cm³. Phonon drag and polarons are left out, and whether the crystal can be so doped or so heated isn't calculated."], "caution": "Some of these results are doubtful; see the notes after them.", "values": {"net_doping_per_cm3": [1e+18, 1e+19, 1e+20, 1e+21], "seebeck_coefficient_microvolt_per_K": {"300 K": [-24, 143, 74, 31], "600 K": [-51, 8, 134, 59], "900 K": [-45, -20, 137, 84]}, "seebeck_coefficient_with_scattering_by_density_of_states_microvolt_per_K": {"300 K": [-55, 80, 46, 1], "600 K": [-34, -2, 75, 10], "900 K": [-18, -6, 66, 22]}, "seebeck_coefficient_by_axis_microvolt_per_K": {"best conducting": {"300 K": [33, 166, 70, 29], "600 K": [2, 59, 124, 52], "900 K": [8, 31, 135, 72]}, "second": {"300 K": [-82, 120, 78, 27], "600 K": [-112, -46, 148, 56], "900 K": [-103, -74, 147, 80]}, "third": {"300 K": [-79, 89, 84, 41], "600 K": [-79, -38, 143, 78], "900 K": [-66, -46, 124, 107]}}, "conductivity_over_relaxation_time_1e18_per_ohm_m_s": {"300 K": [0.57, 0.82, 6.3, 62], "600 K": [2.4, 2.3, 6.5, 60], "900 K": [5.2, 5.2, 7.6, 58]}, "conductivity_over_relaxation_time_by_axis_1e18_per_ohm_m_s": {"best conducting": {"300 K": [0.85, 1.4, 11, 75], "600 K": [3.3, 3.5, 11, 73], "900 K": [6.9, 7.0, 12, 70]}, "second": {"300 K": [0.51, 0.63, 4.7, 69], "600 K": [2.2, 2.1, 5.1, 65], "900 K": [5.1, 4.9, 6.6, 61]}, "third": {"300 K": [0.35, 0.38, 3.0, 42], "600 K": [1.6, 1.5, 3.4, 43], "900 K": [3.7, 3.6, 4.5, 43]}}, "undoped_seebeck_coefficient_microvolt_per_K": {"300 K": -56, "600 K": -58, "900 K": -48}, "undoped_seebeck_coefficient_with_scattering_by_density_of_states_microvolt_per_K": {"300 K": -73, "600 K": -37, "900 K": -19}, "undoped_seebeck_coefficient_by_axis_microvolt_per_K": {"best conducting": {"300 K": -4, "600 K": -5, "900 K": 5}, "second": {"300 K": -112, "600 K": -118, "900 K": -106}, "third": {"300 K": -92, "600 K": -84, "900 K": -69}}, "undoped_conductivity_over_relaxation_time_1e18_per_ohm_m_s": {"300 K": 0.58, "600 K": 2.4, "900 K": 5.3}, "undoped_conductivity_over_relaxation_time_by_axis_1e18_per_ohm_m_s": {"best conducting": {"300 K": 0.84, "600 K": 3.3, "900 K": 6.9}, "second": {"300 K": 0.53, "600 K": 2.2, "900 K": 5.2}, "third": {"300 K": 0.37, "600 K": 1.6, "900 K": 3.7}}, "undoped_carriers_of_each_sign_per_cm3": {"300 K": 3.3e+18, "600 K": 1.5e+19, "900 K": 3.5e+19}, "fermi_level_below_the_valence_band_top_eV": {"300 K": [-0.02, 0.01, 0.14, 0.49], "600 K": [-0.03, -0.01, 0.12, 0.48], "900 K": [-0.02, -0.01, 0.09, 0.46]}, "conductivity_mass_in_electron_masses": {"300 K": [0.43, 0.43, 0.45, 0.45], "600 K": [0.44, 0.44, 0.45, 0.47], "900 K": [0.45, 0.45, 0.45, 0.49]}, "seebeck_mass_in_electron_masses": {"300 K": [0.55, 0.54, 0.55, 1.0], "600 K": [0.57, 0.57, 0.62, 1.0], "900 K": [0.66, 0.66, 0.71, 0.98]}, "highest_power_factor_over_relaxation_time_1e10_W_per_m_K2_s": {"300 K": 6.1, "600 K": 22, "900 K": 42}, "doping_at_that_power_factor_per_cm3": {"300 K": 7e+20, "600 K": 7e+20, "900 K": 7e+20}, "seebeck_coefficient_at_that_power_factor_microvolt_per_K": {"300 K": 37, "600 K": 69, "900 K": 97}, "with_a_coefficient_of_at_least_100_microvolt_per_K": {"highest_power_factor_over_relaxation_time_1e10_W_per_m_K2_s": {"300 K": 3.6, "600 K": 18, "900 K": 42}, "doping_at_that_power_factor_per_cm3": {"300 K": 4e+19, "600 K": 3e+20, "900 K": 7e+20}, "seebeck_coefficient_at_that_power_factor_microvolt_per_K": {"300 K": 113, "600 K": 101, "900 K": 100}}, "gap_of_these_bands_eV": 0.04}, "structure": {"cell": {"a": 3.906, "b": 5.083, "c": 6.59, "alpha": 112.63, "beta": 90.16, "gamma": 91.12}, "sites": [["Cd", "1a", 0, 0, 0], ["Sn", "1a", 0.7587, 0.5155, 0.3243], ["Ge", "1a", 0.255, 0.2262, 0.7184], ["As", "1a", 0.2666, 0.8696, 0.3354], ["P", "1a", 0.7656, 0.5148, 0.7161]], "relaxed_in": "r²SCAN", "starting_structure": "a calculated one from the Alexandria database"}, "ground_state": {"method": "r²SCAN", "program": "dft", "energy_above_hull_meV_per_atom": 99, "magnetic_order": "none"}, "notes_on_the_results": {"notes": ["The bands are r²SCAN's, corrected by a fit to HSE06's own levels at 71 k-points. Near the edges the fit misses a point that is left out of it by about 4 meV, on average.", "The bands have a gap of 0.04 eV, against an overlap of 0.13 eV in r²SCAN with spin–orbit coupling. A narrow gap or an overlap can change much with the method, and these results with it.", "Within 0.3 eV of their top, the valence bands have maxima at Γ (one valley), at a point near k = (0.01, −0.38, 0.65) (2 valleys, in one spin–orbit branch, 0.23 eV lower) and at a point near k = (0, 0.38, −0.67) (2 valleys, in one spin–orbit branch, 0.26 eV lower). Here k is in the reciprocal axes of the conventional cell. Valleys with a barrier of under 15 meV between them count as one. Where the coupling parts the spins, a valley that is named for a point may lie beside it.", "If the real crystal has a gap, even HSE06 may leave it too narrow or closed, since the structure was relaxed without one, which can move the bonds that set it.", "The undoped crystal's own electrons and holes change the coefficient by 10 μV/K or more up to 10¹⁹ per cm³ at 300 K, up to 10²⁰ at 600 K and up to 10²⁰ at 900 K, and the second set's often at heavier doping and lower temperature too. Those values, of which some even have their sign reversed, hang on the gap, and on giving electrons and holes the same relaxation time.", "The highest power factor is sought among the dopings of 10¹⁷ to 10²¹ per cm³ that give the coefficient the carriers' own sign, and leave the Fermi level within 0.5 eV of the gap. At 300, 600 and 900 K its coefficient is under 100 μV/K in size, so the carriers' own conduction of heat would leave a poor thermoelectric.", "The remaining notes are on the crystal's structure and ground state.", "The ground state's bands, in r²SCAN, touch or overlap only slightly, and that functional can close a real gap."]}, "run_times": {"this_property": ["r²SCAN+SOC single point with band energies, 8 runs (5 atoms, 480 k-points): from 28 s (bands at 152 k-points) to 74 s (bands at 153 k-points) on 16 vCPUs, summing to 6.4 min.", "Gaussian-process model of a hybrid's correction to the bands, 3 runs: 2 s each on 4 vCPUs (AMD EPYC), summing to 6 s.", "HSE06+SOC single point with band energies, 2 runs (5 atoms, 48 k-points, light settings): 3.3 min (bands at 25 k-points) and 3.7 min (bands at 20 k-points) on 16 vCPUs (Intel Xeon).", "BoltzTraP2, band interpolation and Boltzmann transport (5 atoms, 8 bands, 717 irreducible k-points): 19 s on 4 vCPUs (AMD EPYC).", "BoltzTraP2, band interpolation and search for valleys (5 atoms, 8 bands, 717 irreducible k-points): 15 s on 4 vCPUs (AMD EPYC).", "Together these used 3.6 vCPU-hours."]}}